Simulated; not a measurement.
{"formula": "KC3O3", "space_group": "Fddd", "property": "band gap", "method": {"name": "HSE06, without phonons or spin–orbit coupling, but for the values that name the coupling", "program": "dft", "known_error": "In our tests on 150 semiconductors to which it gave 1 to 4 eV, HSE06 missed the measured gap by 0.3 eV on average, and was up to about 1 eV too narrow in ionic ones."}, "notes": ["HSE06's band edges were sought on its k-mesh, at points where the ground state's bands lie at or near their edges, and where its own levels pointed to a narrower gap. So a place that symmetry doesn't fix is usually taken from those bands, and is only rough.", "Coordinates of k are in the reciprocal axes of the conventional cell."], "structure": {"origin_choice": 2, "cell": {"a": 8.412, "b": 12.119, "c": 15.658}, "sites": [["K", "16f", 0.125, 0.2728, 0.125], ["C", "16g", 0.125, 0.125, 0.5305], ["C", "32h", 0.0267, 0.3699, 0.922], ["O", "16g", 0.125, 0.125, 0.4513], ["O", "32h", 0.0953, 0.3613, 0.2891]], "relaxed_in": "r²SCAN", "starting_structure": "a measured one from the Crystallography Open Database"}, "values": {"band_gap_eV": 1.79, "gap_type": "indirect", "valence_top_at": "near k = (0.47, 0, 0)", "conduction_bottom_at": "near k = (0, 0.67, 0)", "least_direct_gap_eV": 1.88, "least_direct_gap_at": "near k = (0.51, 0, 0)", "band_gap_with_spin_orbit_eV": 1.79}, "ground_state": {"method": "r²SCAN", "program": "dft", "energy_above_hull_meV_per_atom": 264, "band_gap_eV": 1.35, "magnetic_order": "none"}, "notes_on_the_results": {"notes": ["Spin–orbit coupling doesn't change the gap in r²SCAN on this structure, and so is taken not to change HSE06's."]}, "run_times": {"this_property": ["HSE06 single point with band energies (28 atoms, 45 k-points, bands at 7 k-points): 64 s on 16 vCPUs (AMD EPYC).", "r²SCAN+SOC single point with band energies (28 atoms, 3×3×3 k-mesh, with a search for the band edges over many further k-points): 18 s on 16 vCPUs (AMD EPYC).", "Together these used 22 vCPU-minutes.", "Of these, the runs added for a study of the band edges with spin–orbit coupling (methods run: r²SCAN+SOC) used 4.8 vCPU-minutes.", "A calculation may also rest on runs that weren't added for it."]}}